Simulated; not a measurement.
{"formula": "KYW2O8", "space_group": "C2/c", "property": "surface energy and band edges", "of": {"face": "(1 1 0)", "termination": "O, with 2 O at 0.20 Å beneath it as cut"}, "method": {"name": "r²SCAN on a slab, with HSE06 for the band edges that are marked so", "program": "dft", "known_error": "In our tests on ten faces, ionisation energies were on average 0.4 eV off in HSE06 and 0.8 in r²SCAN, and up to 1.1 and 1.7 too low (MgO), and seven faces' affinities 0.3 and 0.4 eV off on average, and up to 0.9 and 1.2; the surface energy is untested."}, "notes": ["The band edges are the crystal's own, and leave out the face's states in the gap.", "The cut breaks 8.1 W–O (1.96 to 2.10 Å), 4.0 K–O (2.79 Å) and 4.0 Y–O (2.70 Å) bonds per nm², for the two new faces together.", "The slab is bare and stoichiometric. A learned potential (PET-OMat) chose its cut and starting positions, from which r²SCAN relaxed it, with its middle held. A reconstruction may have been missed.", "The values leave out spin–orbit coupling.", "The remaining notes are on the crystal's structure and ground state.", "In a wide-gap oxide of Ti, V, Nb, Ta, Mo or W, the gap in r²SCAN is typically 0 to 15% below the measured edge of absorption, by our tests."], "caution": "Some of these results are doubtful; see the notes after them.", "values": {"surface_energy_J_per_m2": 0.71, "ionisation_energy_eV": 7.31, "electron_affinity_eV": 3.19, "ionisation_energy_hse06_eV": 8.04, "electron_affinity_hse06_eV": 2.86, "gap_at_face_eV": 3.7, "filled_surface_states_above_valence_top_eV": 0.41, "tensile_surface_stress_averaged_over_directions_N_per_m": 1.2, "outer_atoms_move_out_from_slab_middle_A": {"O": 0.01}}, "structure": {"cell": {"a": 10.662, "b": 10.365, "c": 7.551, "beta": 130.82}, "sites": [["K", "4e", 0, 0.2009, 0.25], ["Y", "4e", 0, 0.7722, 0.25], ["W", "8f", 0.1966, 0.5007, 0.736], ["O", "8f", 0.0236, 0.3919, 0.9707], ["O", "8f", 0.126, 0.0812, 0.6881], ["O", "8f", 0.1912, 0.4245, 0.4435], ["O", "8f", 0.2253, 0.1573, 0.126]], "relaxed_in": "r²SCAN", "starting_structure": "a calculated one from the Materials Project", "slab": {"atoms": 72, "thickness_A": 19.1, "surface_cell": {"a": 7.55, "b": 7.43, "gamma": 62.1}}}, "ground_state": {"method": "r²SCAN", "program": "dft", "energy_above_hull_meV_per_atom": 0, "magnetic_order": "none"}, "notes_on_the_results": {"notes": ["The surface stress isn't converged with thickness: a thinner slab gives 0.7 N/m.", "The remaining notes are on the crystal's structure and ground state.", "Learned potentials relaxed some other structures of this formula and put them higher, and DFT didn't calculate them, so one may still be lower."]}, "run_times": {"this_property": ["The learned potential PET-OMat, first guess at the structure, which DFT may not use (24 atoms): 10 s on 4 vCPUs (AMD EPYC).", "The learned potential PET-OMat, screening and relaxations of candidate slabs, 3 runs (at most 128 atoms): from 3.4 min (1 face) to 15 min (12 faces) on 16 vCPUs (AMD EPYC), summing to 23 min.", "r²SCAN relaxation in a fixed cell, 8 runs (cell with vacuum): from 33 s (72 atoms, 6 k-points, 8 steps) to 2.2 min (120 atoms, 6 k-points, 7 steps) on 16 vCPUs, summing to 9.8 min.", "r²SCAN single point, 12 runs (cell with vacuum): from 11 s (48 atoms, 4 k-points) to 85 s (120 atoms, 6 k-points) on 16 vCPUs (Intel Xeon), summing to 6.9 min.", "r²SCAN single point, 3 runs (24 atoms): from 10 s (45 k-points) to 61 s (42 k-points) on 4 vCPUs (Intel Xeon), summing to 89 s.", "r²SCAN single point with band energies, 4 runs (cell with vacuum): from 56 s (72 atoms, 9 k-points, bands at 20 k-points) to 5.5 min (120 atoms, 6 k-points, bands at 17 k-points) on 16 vCPUs (Intel Xeon), summing to 12 min.", "r²SCAN single point with band energies, 2 runs (24 atoms, bands at 1 k-point): 23 s (16 k-points) and 27 s (3×3×3 k-mesh) on 4 vCPUs (Intel Xeon).", "HSE06 single point with band energies (24 atoms, 16 k-points, bands at 1 k-point): 29 s on 16 vCPUs (Intel Xeon).", "HSE06 single point, 4 runs (4 k-points, cell with vacuum): from 43 s (48 atoms) to 4.7 min (72 atoms) on 16 vCPUs (Intel Xeon), summing to 9.7 min.", "Together these used 17 vCPU-hours.", "These runs were for 4 cuts of its faces together."]}}